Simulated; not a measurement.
{"formula": "Li7Co5O12", "space_group": "P-1", "property": "effective masses", "method": {"name": "r²SCAN+U without spin–orbit coupling or phonons, as the bare bands' conductivity masses, averaged over each edge's carriers at 300 K", "program": "The DFT code and BoltzTraP2 26.3.1"}, "notes": ["A carrier's mass is the harmonic mean over directions.", "The distance to the next band is the least at one k-point, among the states within 0.1 eV of the edge.", "The moments are held in their order, which a real crystal may have lost at 300 K. Another order, even of nearly the same energy, can halve or double a heavy mass.", "Values are capped at 50 mₑ. A heavier mass is only rough, and the interpolation's noise can make it far too light.", "These masses can depend strongly on the U, and with the same U two codes differed by a quarter in one of our tests. Real carriers in such a crystal may hop as small polarons, which are left out.", "Coordinates of k are in the reciprocal axes of the conventional cell.", "The remaining notes are on the crystal's structure and ground state.", "The crystal's structure is within 0.1 Å of space group C2/m.", "In our tests on oxides, the gap in r²SCAN with a U missed measured ones by 0.5 eV on average, and was about as often too wide as too narrow.", "r²SCAN+U can choose the wrong magnetic order, or give one to a crystal that really has none.", "With a U, an order of the d orbitals can distort a crystal far more than it really does."], "caution": "Some of these results are doubtful; see the notes after them.", "values": {"electron_mass_mₑ": 12, "electron_masses_by_direction_mₑ": {"along [110]": 4.9, "along [1−10]": 26, "normal to the ab plane": "over 50"}, "electron_density_of_states_mass_mₑ": 12, "effective_density_of_conduction_states_at_300_K_per_cm3": 1.1e+21, "conduction_bottom_at": "zone-boundary point k = (0.5, 0.5, 0.5)", "distance_to_the_next_conduction_band_of_its_spin_eV": 0.41, "hole_mass_mₑ": 5.2, "hole_masses_by_direction_mₑ": {"at 3° from [1−10]": 3.6, "at 3° from [110]": 4.2, "normal to the ab plane": 18}, "hole_density_of_states_mass_mₑ": 15, "effective_density_of_valence_states_at_300_K_per_cm3": 1.5e+21, "valence_top_at": "near k = (0.2, 0.31, −0.36)", "distance_to_the_next_valence_band_of_its_spin_eV": 0.12}, "structure": {"cell": {"a": 4.854, "b": 4.854, "c": 9.488, "alpha": 80.06, "beta": 85.26, "gamma": 60.23}, "sites": [["Li", "1a", 0, 0, 0], ["Li", "2i", 0.0016, 0.7545, 0.7498], ["Li", "2i", 0.3289, 0.0818, 0.7498], ["Li", "2i", 0.3308, 0.586, 0.2494], ["Co", "1g", 0, 0.5, 0.5], ["Co", "2i", 0.3297, 0.3297, 0], ["Co", "2i", 0.3338, 0.8331, 0.4999], ["O", "2i", 0.0012, 0.1288, 0.6106], ["O", "2i", 0.0073, 0.3929, 0.8877], ["O", "2i", 0.3322, 0.2045, 0.3909], ["O", "2i", 0.3349, 0.4622, 0.6091], ["O", "2i", 0.3555, 0.9698, 0.1123], ["O", "2i", 0.3583, 0.6786, 0.8892]], "relaxed_in": "r²SCAN+U (U = 2.3 eV on Co)", "starting_structure": "a calculated one from the Materials Project"}, "ground_state": {"method": "r²SCAN+U", "program": "dft", "energy_above_hull_meV_per_atom": 0, "magnetic_order": "antiferromagnetic"}, "notes_on_the_results": {"notes": ["Electrons, whose edge lies at the zone-boundary point k = (0.5, 0.5, 0.5): 4.92 mₑ along [110], 26.5 along [1−10] and 12000 normal to the ab plane, with a harmonic mean of 12.4. Their density-of-states mass, with all bands and valleys, is 12.5 mₑ. At the edge's own wavevector, the next band of its spin lies 0.45 eV higher. Among the states within 0.1 eV of the edge, that vertical distance falls to about 0.41 eV.", "The gap of these bands, 1.36 eV, is well under HSE06's, 2.46, but HSE06 can overstate the gaps of such compounds, so either may be the nearer.", "The remaining notes are on the crystal's structure and ground state.", "The crystal's relaxation began in space group C2/m with 24 atoms in the primitive cell, and didn't keep that symmetry."], "on_the_method": {"known_error": "We have no test on magnets or on bands as narrow as its electrons' and holes', whose masses depend strongly on the functional and the U, and whose real carriers often hop as small polarons."}}, "run_times": {"this_property": ["r²SCAN+U single point with band energies, 6 runs (24 atoms, 224 k-points, spin-polarised): from 80 s (bands at 303 k-points) to 3.1 min (bands at 320 k-points) on 16 vCPUs, summing to 11 min.", "BoltzTraP2, band interpolation and Boltzmann transport (24 atoms, 14 bands, 590 irreducible k-points): 14 s on 4 vCPUs (Intel Xeon).", "Together these used 2.9 vCPU-hours."]}}